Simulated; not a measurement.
{"about": "The threshold displacement energy is the least kinetic energy that one atom of a crystal has to be given for a defect to be left behind. It decides which ions and electrons damage the crystal in plasma etching, ion implantation and electron microscopy, and it depends strongly on the direction of the kick.", "case": "S, bonded to 3 Mo, in MoS2 (2H structure), kicked in one direction (about 3° off the line of one of its bonds, away from that neighbour, 98° from pointing at a bonded neighbour)", "series": ["Displacing S, bonded to 3 Mo, in MoS2 (2H structure), as the kick's direction (indexed in hexagonal axes) changes", "Displacing an atom X, bonded to 3 A, in crystals AX2 of the 2H structure, with the kick's direction fixed (about 3° off the line of one of its bonds, away from that neighbour, 98° from pointing at a bonded neighbour), as the crystal changes"], "method": "Born–Oppenheimer molecular dynamics in r²SCAN, in VASP (plane waves to 300 eV, the PAW files Mo_pv, S, the Γ point alone, no spin, and Gaussian smearing of 0.1 eV), in a cell of 150 atoms at the lattice constants of r²SCAN+rVV10. One atom of the relaxed crystal is given the kick, and our own velocity Verlet integrator moves the atoms on VASP's forces. Friction on the half of the atoms that lie farthest from the kick stands in for the rest of the crystal. A trajectory ends once every atom is back on a site of its own element, though not necessarily its first one, or once the damage has stopped changing. What is left is then relaxed, and counts as damage if an atom is still out of place and the cell lies over 0.5 eV above the perfect one. The kick is raised in strides of 20%, or more while no atom gets far, and the first stride that leaves damage is halved. Where an atom first went over 1.8 bonds and came back, at under two thirds of the threshold, the kicks 9.5% on either side are tried too. This is the bulk crystal, in which the next layer stops an atom that would leave a monolayer.", "limits": "The nuclei are classical and start at rest, with no thermal or zero-point motion, which would blur the threshold. The electrons stay in their lowest state without spin, so excited states and doping play no part. The cell as a whole is neutral, though a vacancy and an interstitial in it can take opposite charges. Damage counts as lasting if it's still there at the end, however small the barrier to its healing, so much of it may not survive at room temperature. A stronger kick doesn't always leave more damage, and a narrow window of damage can be missed between the kicks that were tried, or below them.", "tests_of_the_method": "The cell's size, the friction and the rules for ending a trajectory were tested without DFT, on 180 thresholds in eight classical models of Si, diamond, SiC, GaN, CdTe, quartz and MgO, against longer runs in cells of about 4,000 atoms with no friction, and with the damage relaxed in both. Of the thresholds for any damage, 60% were the same and 86% within 20%, but 8% differed by over a factor of 1.5, and those for a vacancy and an interstitial did about as well. In the same models a search in steps of 9.5% found a lower window of damage in a tenth of the cases, a median 30% lower. The PAW files' errors at short range are from two free atoms' energy in r²SCAN, in VASP at 400 eV, less that with all electrons, in PySCF. Of 24 relaxed vacancy–interstitial pairs that were drawn at random (in Al2O3, AlN, GaAs, Ge, MgO, Si3N4, SiC, SiGe, SiO2), and run for 0.5 ps at about 250 K, 24 lasted. ", "lab_check": "In crystals of this sort these thresholds haven't been checked against measurements. In oxides, the same method's least thresholds for O came out 60% and 72% under two measured ones.", "crystal_in_r²SCAN": {"name": "MoS2 (2H structure)", "axes_in_which_directions_are_indexed_Å": {"a": [3.173, 0.0, 0.0], "b": [-1.587, 2.748, 0.0], "c": [0.0, 0.0, 12.435]}, "volume_per_atom_Å³": 18.07, "masses_Da": {"Mo": 95.95, "S": 32.06}, "shortest_distance_between_the_supercell's_images_Å": 15.0, "the_struck_atom's_bonds_Å": {"Mo": [2.4, 2.4, 2.4]}, "note": "The cell, and so its axes and volume, are r²SCAN+rVV10's.", "the_struck_atom's_Bader_charge": -0.61, "mean_Bader_charges": {"Mo": 1.22, "S": -0.61}}, "direction": {"name": "about 3° off the line of one of its bonds, away from that neighbour, 98° from pointing at a bonded neighbour", "unit_vector": [0.649, 0.342, -0.68], "atoms_near_its_line": [{"element": "S", "ahead_Å": 2.74, "aside_Å": 2.35}, {"element": "S", "ahead_Å": 2.83, "aside_Å": 2.24}, {"element": "S", "ahead_Å": 4.8, "aside_Å": 0.25}]}, "threshold_displacement_energy_in_r²SCAN": {"for_any_lasting_damage": {"eV": 8.69, "between_eV": [8.29, 9.09]}, "for_a_vacancy_and_an_interstitial": {"eV": 8.69, "between_eV": [8.29, 9.09]}, "about": "Each is the middle of the two kicks that it lies between. The second needs an empty site: one that is left over when as many sites as possible are each given an atom of their own, within 0.8 of their shortest bond, or 0.65 for an atom of another element that has a nearer site. The second is usually sought up to three times the first, or 153 eV. The first also counts switched bonds and swapped atoms, if they cost over 0.5 eV. Either counts damage among any of the crystal's elements, and not only the struck one."}, "kicks_tried_in_r²SCAN": [{"kick_eV": 6.91, "outcome": "no damage: the crystal healed", "farthest_move_of_the_struck_atom_Å": 1.91, "most_kinetic_energy_of_another_atom_eV": 1.0, "fs": 149, "steps": 48, "drift_in_energy_as_percent_of_the_kick": -0.4}, {"kick_eV": 8.29, "outcome": "no damage: the crystal healed", "farthest_move_of_the_struck_atom_Å": 2.51, "most_kinetic_energy_of_another_atom_eV": 2.4, "fs": 225, "steps": 72, "drift_in_energy_as_percent_of_the_kick": 0.3}, {"kick_eV": 9.09, "outcome": "damage (empty sites: 1 S; atoms between sites or sharing one: 1 S)", "farthest_move_of_the_struck_atom_Å": 4.7, "most_kinetic_energy_of_another_atom_eV": 0.3, "stored_energy_eV": 6.01, "fs": 579, "steps": 122, "drift_in_energy_as_percent_of_the_kick": -1.2}, {"kick_eV": 9.95, "outcome": "damage (empty sites: 1 S; atoms between sites or sharing one: 1 S)", "farthest_move_of_the_struck_atom_Å": 6.04, "most_kinetic_energy_of_another_atom_eV": 0.6, "stored_energy_eV": 6.05, "fs": 692, "steps": 148, "drift_in_energy_as_percent_of_the_kick": 0.0}], "course_of_the_weakest_damaging_kick_in_r²SCAN": {"kick_eV": 9.09, "columns": ["fs", "the struck atom's distance from its site, Å", "its kinetic energy, eV", "the cell's potential energy, eV"], "rows": [[4.37, 0.32, 8.57, 0.53], [5.93, 0.43, 8.21, 0.88], [9.18, 0.65, 7.36, 1.73], [12.61, 0.87, 6.39, 2.67], [18.29, 1.2, 4.9, 4.1], [27.29, 1.64, 3.12, 5.77], [38.71, 2.08, 1.91, 6.91], [58.43, 2.61, 0.63, 8.11], [90.28, 2.99, 0.33, 8.14], [132.75, 3.46, 0.58, 7.23], [196.45, 4.51, 0.23, 7.31], [297.31, 4.69, 0.01, 7.47], [445.94, 4.06, 0.01, 7.19]], "highest_potential_energy": {"eV": 8.5, "as_percent_of_the_kick": 93, "fs": 74.4, "the_struck_atom's_distance_from_its_site_Å": 2.83}, "most_kinetic_energy_of_another_atom": {"element": "S", "eV": 0.27, "fs": 111.5}, "closest_approaches_Å": {"Mo–Mo": 3.01, "Mo–S": 2.21, "S–S": 1.79}, "error_of_the_PAW_files_for_two_free_atoms_that_close_as_percent_of_the_kick": {"S–S": -1.2}}, "what_it_leaves_in_r²SCAN": {"kick_eV": 9.09, "the_struck_atom_ends": "between sites, 4.2 Å from its start", "empty_sites": [{"element": "S", "from_the_struck_atom's_site_Å": 0.0}], "atoms_out_of_place": 1, "those_atoms": [{"atom": "the struck S (number 2)", "moved_Å": 4.16, "nearest_site": "S", "from_that_site_Å": 1.38, "from_the_nearest_empty_site_or_its_periodic_image_Å": 4.16, "neighbours_Å": [["S", 1.87]]}], "atoms_that_took_a_like_atom's_site": 0, "stored_energy_eV": 6.01, "stored_as_percent_of_the_kick": 66}, "energies_by_method": {"about": "Single points in VASP, without spin, on the r²SCAN structures from the kick of 9.09 eV, each less the perfect cell's energy in the same method. They show how far the methods agree on the energies behind the threshold, and aren't thresholds themselves.", "potential_energy_of_its_highest_frame": {"r²SCAN": {"eV": 8.5}, "PBEsol": {"eV": 7.71, "percent_over_r²SCAN": -9.3}, "RPBE": {"eV": 7.94, "percent_over_r²SCAN": -6.5}, "HSE06": {"eV": 8.81, "percent_over_r²SCAN": 3.7}, "with_other_settings": {"r²SCAN on four k-points": {"eV": 8.48, "percent_over_r²SCAN": -0.2}, "r²SCAN at 500 eV, with the PAW files Mo_sv_GW, S_h": {"eV": 8.52, "percent_over_r²SCAN": 0.3}}, "the_methods_agree_on_its_sign": true}, "energy_stored_in_the_relaxed_damage": {"r²SCAN": {"eV": 6.01}, "PBEsol": {"eV": 5.54, "percent_over_r²SCAN": -7.7}, "RPBE": {"eV": 5.85, "percent_over_r²SCAN": -2.7}, "HSE06": {"eV": 6.06, "percent_over_r²SCAN": 0.9}, "with_other_settings": {"r²SCAN on four k-points": {"eV": 6.01, "percent_over_r²SCAN": 0.0}, "r²SCAN at 500 eV, with the PAW files Mo_sv_GW, S_h": {"eV": 6.01, "percent_over_r²SCAN": 0.0}}, "the_methods_agree_on_its_sign": true}, "spin": "In r²SCAN, a start from parallel moments on the atoms around the damage finds no lower state with spin."}, "projectiles_from_r²SCAN's_threshold_for_any_damage": {"about": "The least energy with which each could hand a free atom of this element 8.69 eV, in one head-on collision. These aren't a real ion's thresholds: it loses energy on its way in and pushes on several atoms at once, but in a compound can hand on more by way of another element's atom.", "ions_eV": {"H": 73.5, "He": 22.0, "B": 11.5, "F": 9.3, "Ar": 8.8, "As": 10.4, "Xe": 13.8}, "electron_keV": 114.0}, "structures": {"about": "Lengths are in Å, positions are Cartesian, and atoms are counted from 0.", "primitive_cell": {"symbols": ["Mo", "Mo", "S", "S", "S", "S"], "cell": [[3.1732, 0.0, 0.0], [-1.5866, 2.7481, 0.0], [0.0, 0.0, 12.4355]], "positions": [[0.0, 1.832, 3.1089], [1.5866, 0.916, 9.3266], [0.0, 1.832, 7.7709], [1.5866, 0.916, 4.6646], [1.5866, 0.916, 1.5531], [0.0, 1.832, 10.8823]]}, "struck_atom_of_the_primitive_cell": 2, "supercell_in_primitive_vectors": [[3, 2, -1], [2, 3, 1], [5, 0, 0]], "struck_atom_of_the_supercell": {"number": 2, "starts_at": [0.0, 1.832, 7.773]}, "supercell_after_the_kick_of_9.09_eV": {"symbols": ["Mo", "Mo", "S", "S", "S", "S", "Mo", "Mo", "S", "S", "S", "S", "Mo", "Mo", "S", "S", "S", "S", "Mo", "Mo", "S", "S", "S", "S", "Mo", "Mo", "S", "S", "S", "S", "Mo", "Mo", "S", "S", "S", "S", "Mo", "Mo", "S", "S", "S", "S", "Mo", "Mo", "S", "S", "S", "S", "Mo", "Mo", "S", "S", "S", "S", "Mo", "Mo", "S", "S", "S", "S", "Mo", "Mo", "S", "S", "S", "S", "Mo", "Mo", "S", "S", "S", "S", "Mo", "Mo", "S", "S", "S", "S", "Mo", "Mo", "S", "S", "S", "S", "Mo", "Mo", "S", "S", "S", "S", "Mo", "Mo", "S", "S", "S", "S", "Mo", "Mo", "S", "S", "S", "S", "Mo", "Mo", "S", "S", "S", "S", "Mo", "Mo", "S", "S", "S", "S", "Mo", "Mo", "S", "S", "S", "S", "Mo", "Mo", "S", "S", "S", "S", "Mo", "Mo", "S", "S", "S", "S", "Mo", "Mo", "S", "S", "S", "S", "Mo", "Mo", "S", "S", "S", "S", "Mo", "Mo", "S", "S", "S", "S"], "cell": [[6.3464, 5.4961, -12.4355], [1.5866, 8.2442, 12.4355], [15.8659, 0.0, 0.0]], "positions": [[0.0, 1.84, 3.0], [1.54, 0.92, 9.5], [3.27, 3.71, 6.04], [1.63, 0.96, 4.53], [1.52, 0.85, 1.41], [-0.03, 1.8, 11.03], [3.17, 1.76, 2.86], [4.75, 0.9, 9.43], [3.08, 1.81, 7.99], [4.72, 0.96, 4.53], [4.82, 0.85, 1.41], [3.17, 1.78, 11.04], [1.52, 4.62, 2.86], [3.15, 3.64, 9.52], [1.52, 4.5, 7.99], [3.17, 3.67, 4.17], [3.17, 3.66, 1.32], [1.54, 4.59, 11.04], [6.35, 1.83, 3.01], [7.93, 0.91, 9.35], [6.31, 1.85, 7.85], [7.9, 0.94, 4.62], [7.97, 0.89, 1.52], [6.37, 1.79, 10.96], [4.82, 4.62, 2.84], [6.37, 3.65, 9.46], [4.78, 4.58, 8.01], [6.29, 3.69, 4.52], [6.44, 3.64, 1.41], [4.78, 4.58, 11.03], [3.17, 7.33, 3.01], [4.76, 6.42, 9.45], [3.17, 7.27, 7.85], [4.75, 6.35, 4.52], [4.78, 6.51, 1.41], [3.16, 7.36, 10.96], [9.52, 1.83, 3.1], [11.12, 0.91, 9.33], [9.52, 1.84, 7.79], [11.11, 0.93, 4.66], [11.11, 0.91, 1.56], [9.54, 1.81, 10.89], [7.94, 4.58, 3.04], [9.53, 3.65, 9.36], [7.91, 4.56, 7.84], [9.5, 3.67, 4.64], [9.55, 3.66, 1.53], [7.98, 4.58, 10.95], [6.34, 7.34, 3.05], [7.94, 6.41, 9.38], [6.33, 7.3, 7.84], [7.91, 6.4, 4.62], [7.96, 6.43, 1.52], [6.38, 7.35, 10.94], [4.76, 10.08, 3.1], [6.35, 9.16, 9.35], [4.77, 10.06, 7.79], [6.34, 9.14, 4.64], [6.35, 9.2, 1.54], [4.76, 10.09, 10.88], [12.69, 1.84, 3.1], [14.33, 0.94, 9.42], [12.79, 1.83, 7.82], [14.32, 0.94, 4.62], [14.24, 0.9, 1.52], [12.7, 1.8, 10.92], [11.11, 4.58, 3.1], [12.72, 3.64, 9.38], [11.13, 4.55, 7.8], [12.71, 3.67, 4.64], [12.66, 3.66, 1.53], [11.12, 4.58, 10.9], [9.52, 7.33, 3.1], [11.12, 6.4, 9.34], [9.51, 7.31, 7.8], [11.11, 6.41, 4.66], [11.11, 6.42, 1.56], [9.54, 7.33, 10.9], [7.93, 10.08, 3.11], [9.52, 9.16, 9.33], [7.93, 10.1, 7.8], [9.52, 9.16, 4.66], [9.52, 9.16, 1.56], [7.94, 10.07, 10.89], [6.34, 12.83, 3.1], [7.93, 11.93, 9.37], [6.4, 12.9, 7.81], [7.95, 11.93, 4.64], [7.91, 11.89, 1.54], [6.33, 12.83, 10.91], [14.27, 4.58, 3.04], [15.85, 3.61, 9.51], [14.34, 4.49, 7.86], [15.92, 3.68, 4.52], [15.78, 3.65, 1.41], [14.26, 4.59, 10.97], [12.69, 7.33, 3.1], [14.29, 6.39, 9.36], [12.71, 7.3, 7.78], [14.3, 6.4, 4.62], [14.25, 6.43, 1.52], [12.69, 7.33, 10.89], [11.1, 10.08, 3.1], [12.69, 9.15, 9.32], [11.1, 10.09, 7.78], [12.69, 9.16, 4.66], [12.69, 9.16, 1.55], [11.11, 10.06, 10.88], [9.51, 12.82, 3.05], [11.1, 11.91, 9.36], [9.48, 12.91, 7.85], [11.1, 11.94, 4.62], [11.11, 11.88, 1.52], [9.53, 12.79, 10.96], [15.87, 7.34, 3.05], [17.44, 6.4, 9.43], [15.89, 7.29, 7.82], [17.46, 6.36, 4.53], [17.42, 6.5, 1.41], [15.84, 7.35, 10.92], [14.28, 10.08, 3.1], [15.86, 9.15, 9.33], [14.28, 10.07, 7.77], [15.87, 9.14, 4.64], [15.86, 9.19, 1.53], [14.28, 10.07, 10.88], [12.7, 12.82, 3.05], [14.28, 11.9, 9.33], [12.68, 12.85, 7.81], [14.26, 11.92, 4.64], [14.3, 11.89, 1.53], [12.7, 12.78, 10.92], [17.45, 10.08, 3.1], [19.04, 9.15, 9.35], [17.46, 10.05, 7.78], [19.04, 9.12, 4.62], [19.04, 9.21, 1.52], [17.44, 10.08, 10.88], [15.87, 12.82, 3.1], [17.45, 11.9, 9.31], [15.86, 12.83, 7.78], [17.44, 11.91, 4.66], [17.46, 11.92, 1.56], [15.87, 12.8, 10.88], [19.04, 12.83, 3.12], [20.63, 11.92, 9.32], [19.05, 12.83, 7.76], [20.63, 11.91, 4.67], [20.61, 11.92, 1.56], [19.04, 12.82, 10.86]]}}, "run_times": ["r²SCAN+rVV10 relaxation of the crystal's own cell in VASP (6 atoms): 153 s on 16 vCPUs (AMD EPYC).", "r²SCAN relaxation in VASP (150 atoms): 508 s on 32 vCPUs (AMD EPYC).", "a leg of a r²SCAN trajectory in VASP, 7 runs (150 atoms): 871 to 3,686 s each on 32 vCPUs (AMD EPYC, Intel Xeon).", "r²SCAN relaxation after a trajectory, in VASP, 2 runs (150 atoms): 377 to 681 s each on 32 vCPUs (Intel Xeon).", "single points in VASP (r²SCAN, PBEsol, RPBE), 3 runs (150 atoms): 200 to 395 s each on 32 vCPUs (AMD EPYC, Intel Xeon).", "single point in VASP (r²SCAN), 7 runs (150 atoms): 211 to 690 s each on 32 vCPUs (AMD EPYC, Intel Xeon).", "single points in VASP (r²SCAN, HSE06), 3 runs (150 atoms): 2,025 to 2,974 s each on 32 vCPUs (AMD EPYC).", "r²SCAN single point in VASP, with Bader's charges by critic2 (150 atoms): 210 s on 32 vCPUs (AMD EPYC)."]}